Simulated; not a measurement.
{"formula": "TbN", "space_group": "Fm-3m", "property": "the elastic constants, and the bulk, shear and Young's moduli", "method": {"name": "small strains, starting from the crystal as relaxed in r²SCAN", "program": "VASP 6.6.1", "run_in": "r²SCAN", "as_run": ["VASP strained the relaxed crystal, in r²SCAN."], "in_general": "The cell is strained slightly along each independent direction, its atoms are relaxed, and the elastic constants are read from the stresses, in the ground state's own method and magnetic order. The moduli are Hill's means for a dense polycrystal at 0 K. They say how a perfect crystal gives at first, and nothing of when it yields or breaks. Our DFT code, VASP or ABINIT gives the forces and stresses, and our own scripts fit the constants to them. Outside our DFT code they also relax the atoms, and they correct VASP's stress for its cutoff.", "caveats": ["Our PAW files hold the 4f electrons of Tb in the core, as those of a trivalent ion, so its 4f moments and levels are left out unless a method treats that shell by name."]}, "notes": ["VASP strained the relaxed crystal, in r²SCAN."], "values": {"bulk_modulus_in_GPa": 171, "shear_modulus_in_GPa": 128, "Young's_modulus_in_GPa": 307}, "structure": {"cell": {"a": 4.929}, "sites": [["Tb", "4a", 0, 0, 0], ["N", "4b", 0.5, 0.5, 0.5]], "relaxed_in": "r²SCAN", "starting_structure": "a measured one from the Crystallography Open Database"}, "notes_on_the_results": {"notes": ["Elastic constants in GPa (atoms relaxed under strains of about 1%): C₁₁ = 343, C₁₂ = 84.8, C₄₄ = 126.", "A polycrystal, by Hill's mean: bulk modulus 171 GPa, shear modulus 128 GPa, Young's modulus 307 GPa, Poisson's ratio 0.20."]}, "run_times": {"this_calculation": ["The learned potential PET-OMat, finite-difference Hessian to precondition DFT's relaxation, 2 runs (2 atoms): 1 s each on 4 vCPUs (Intel Xeon).", "VASP, r²SCAN relaxation in a fixed cell for the elastic constants, 2 runs (2 atoms, 23×23×23 k-mesh, 1 step): 2.6 to 2.7 min each on 16 vCPUs (Intel Xeon).", "Together these used 84 vCPU-minutes."]}}